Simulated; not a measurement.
{"formula": "Cd2GeO4", "space_group": "Pnma", "property": "the band gap in LAK, TASK, mTASK or HLE17, semilocal stand-ins for a hybrid", "method": {"name": "a meta-GGA made for gaps, starting from the crystal as relaxed in r²SCAN", "program": "VASP 6.6.1", "settings": {"functional": "mTASK"}, "run_in": "mTASK", "in_general": "Each meta-GGA is self-consistent on the ground state's structure and magnetic order, without spin–orbit coupling. Against measured gaps, our mean signed errors for s–p semiconductors and for insulators over 4.5 eV were: TASK +0.1 and −0.5 eV, mTASK +0.4 and +0.5, LAK −0.2 and −2.4, HLE17 −0.3 and −1.7, and r²SCAN −0.6 and −2.5. All were low for oxides with empty d shells, and TASK averaged −0.7 in oxides and fluorides. VASP gives the levels, and our own scripts find the band edges. Any check in GPAW calls Libxc through a wrapper of our own for LAK and HLE17, and makes some of its PAW files afresh."}, "values": {"band_gap_in_mTASK_in_eV": 3.01, "excess_of_the_least_direct_gap_over_the_band_gap_in_mTASK_in_eV": 0}, "structure": {"cell": {"a": 11.179, "b": 6.597, "c": 5.22}, "sites": [["Cd", "4a", 0, 0, 0], ["Cd", "4c", 0.2197, 0.25, 0.4883], ["Ge", "4c", 0.4017, 0.25, 0.933], ["O", "4c", 0.0471, 0.25, 0.7105], ["O", "4c", 0.4038, 0.25, 0.2668], ["O", "8d", 0.1652, 0.539, 0.2801]], "relaxed_in": "r²SCAN", "starting_structure": "a measured one from the Crystallography Open Database"}, "notes_on_the_results": {"notes": ["Band gap in mTASK, by VASP, on the structure that r²SCAN gave: 3.01 eV, direct, at Γ.", "Band gap in r²SCAN itself, by our DFT code in the ground state: 1.75 eV, direct, at Γ."]}, "run_times": {"this_calculation": ["VASP, mTASK ground state and band-edge search (28 atoms, 24 k-points): 23 min on 16 vCPUs (AMD EPYC)."]}}